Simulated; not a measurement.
{"reaction": "CoCl2(NH2Me) → CoCl2 + MeNH2", "what": "Loss of NH2Me from dichloro(methylamine)cobalt as a neutral molecule, in the gas", "ligands": {"NH2Me": "methylamine"}, "about": "Each species is calculated as one uncharged molecule in vacuum, in its lowest form found, whatever its form in a real solid, liquid or vapour. Molecules are chosen to fill series, and some have never been made.", "series": ["Loss of NH2Me from MCl2(NH2Me) as a neutral molecule, in the gas", "Loss of L from CoCl2L as a neutral molecule, in the gas"], "method": {"program": "The DFT code, in Gaussian basis sets, with all electrons and scalar relativity (X2C).", "structures": "Shapes, conformers and spins were searched with the learned potential OrbMol-v2. The lowest few of each spin were then relaxed in PBE0-D3(BJ), which also gave the harmonic vibrations. That used x2c-TZVPPall on C and H, and the energies' basis on other atoms.", "energies": "Single points on those structures, each with a search for lower electronic states, in x2c-TZVPPall (quadruple zeta from K on) with added diffuse functions, and with no counterpoise correction. Open shells are unrestricted, and so is a singlet where that lowers it. Each species has the spin that is lowest in ωB97M-V, which is the main method. ωB97M(2) is a double hybrid. Its second-order term can fail badly for a partly filled d shell, above all in the first row.", "CCSD(T)": "On restricted Hartree–Fock orbitals, in x2c-TZVPPall, plus MP2's change on going to x2c-QZVPPall with added diffuse functions. Hf to Hg instead have cc-pwCVTZ-PP and cc-pwCVQZ-PP, with core potentials. The valence is correlated, with any shells just under it, and the rest is frozen. It isn't extrapolated to a complete basis.", "thermal_terms": "An ideal gas at 1 bar, of rigid rotors with PBE0-D3(BJ)'s unscaled harmonic vibrations. The entropy of modes under about 100 cm⁻¹ is damped by Grimme's formula. Only one conformer counts, so entropies and free energies of floppy molecules are rough. All the methods share these terms, and the spin–orbit shift.", "charges_and_bond_orders": "Intrinsic charges and spin populations come from the DFT code's own form of intrinsic atomic orbitals, and bond orders are Wiberg–Mayer indices in similar orbitals.", "spin_orbit_coupling": "Only degenerate radicals' first-order lowering is counted, from their PBE0 orbitals, or for a free atom from the DFT code's built-in PBE atom."}, "check_against_measurements": "On 25 measured binding enthalpies of neutral ligands (mostly CO on transition metals, and amines and ethers on group 13), ωB97M-V is off by a mean of 13 kJ/mol (12%), and misses the marks that were set beforehand. Its changes between like molecules are 52% off, and 23 of the 27 clear ones have the right sign. The other methods' mean errors are PBE0-D3(BJ) 14% (a miss), r²SCAN-D4 17% (a miss), ωB97M(2) 27% (a miss), CCSD(T) 9.9% on 18. CCSD(T)'s leaves out 2 cases with a free Cu atom or opposed spins, withheld by a rule made after this check showed that such values can be far off.", "check_of_the_search": "Of 139 random reactions that were searched again, with 2.5 times the effort and other random starts, 0 of 263 species and 2 of 32 saddles came out over 4 kJ/mol lower. The largest fall in a barrier was 41 kJ/mol (13%). The reaction enthalpies moved by a mean of 0.1 kJ/mol (0.04%). That leaves out 1 whose repeat hadn't ended.", "doubts": ["Some of these results are doubtful; see the notes after them."], "products_less_reactants": {"enthalpy_at_298_K_kJ_per_mol": {"ωB97M-V": 113.2, "PBE0-D3(BJ)": 117.4, "r²SCAN-D4": 117.6, "ωB97M(2)": 117.3, "CCSD(T)": 123.1}, "agreement": "The 5 values agree on its sign. They span 10 kJ/mol, or 9% of ωB97M-V's.", "its_parts_kJ_per_mol": {"ωB97M-V electronic energy": 126.0, "spin–orbit shift": -6.2, "PBE0-D3(BJ) zero-point energy": -8.8, "heating to 298 K": 2.2}, "PBE0-D3(BJ)_entropy_at_298_K_J_per_mol_K": 125, "ωB97M-V_Gibbs_energy_at_1_bar_kJ_per_mol": {"298 K": 76, "500 K": 49, "700 K": 22}, "D3(BJ)_dispersion's_part_of_PBE0's_value_kJ_per_mol": 9.9}, "the_broken_bond_in_PBE0-D3(BJ)": {"ligand": "NH2Me", "distances_Å": {"Co–N": 2.063}, "bond_order": 0.31, "relaxed_force_constant_N_per_m": 121, "ligand's_intrinsic_charge_e": 0.15, "ligand's_Bader_charge_e": 0.15, "electronic_energy_to_part_the_unrelaxed_fragments_kJ_per_mol": 147, "their_relaxation_afterwards_kJ_per_mol": {"the rest": -16, "the ligand": -1}}, "ceilings_on_the_rate": {"method": "A rough ceiling, as no path was searched: the equilibrium constant, times the rate at which the two products would rejoin if every collision of hard spheres 5 Å across did so, and at most kT/h. A barrier to rejoining, a change of spin or the need to line up makes the real rate lower, perhaps by powers of ten. It's the forward rate alone, in the high-pressure limit, so a small molecule at a reactor's pressure can be far slower, and a surface far faster. The rates aren't checked against measurements, and an error of 10 kJ/mol changes one 8-fold at 300 °C. The methods share their entropies, whose error can be tenfold too, and isn't in the spread.", "200 °C": {"log10_of_the_rate_per_s": {"ωB97M-V": 4.1, "PBE0-D3(BJ)": 3.6, "r²SCAN-D4": 3.6, "ωB97M(2)": 3.6, "CCSD(T)": 3.0}, "spread_across_methods_in_powers_of_ten": 1.1, "in_ωB97M-V": {"set_by": "the products' parting", "ΔH_kJ_per_mol": 113, "log10_of_the_prefactor_of_exp(−ΔH/RT)_per_s": 16.5}}, "300 °C": {"log10_of_the_rate_per_s": {"ωB97M-V": 6.3, "PBE0-D3(BJ)": 5.9, "r²SCAN-D4": 5.9, "ωB97M(2)": 5.9, "CCSD(T)": 5.4}, "spread_across_methods_in_powers_of_ten": 0.9, "in_ωB97M-V": {"set_by": "the products' parting", "ΔH_kJ_per_mol": 113, "log10_of_the_prefactor_of_exp(−ΔH/RT)_per_s": 16.5}}, "400 °C": {"log10_of_the_rate_per_s": {"ωB97M-V": 7.8, "PBE0-D3(BJ)": 7.5, "r²SCAN-D4": 7.5, "ωB97M(2)": 7.5, "CCSD(T)": 7.0}, "spread_across_methods_in_powers_of_ten": 0.8, "in_ωB97M-V": {"set_by": "the products' parting", "ΔH_kJ_per_mol": 112, "log10_of_the_prefactor_of_exp(−ΔH/RT)_per_s": 16.5}}}, "species": [{"species": "CoCl2(NH2Me)", "name": "dichloro(methylamine)cobalt", "formula": "CH5Cl2CoN", "spin": "quartet", "⟨S²⟩_in_ωB97M-V": 3.759, "spins_tried": ["doublet", "quartet"], "electronic_energies_of_other_low_spins_over_this_one_kJ_per_mol": {"broken-symmetry doublet (a mixture of spins, with ⟨S²⟩ = 1.20 in ωB97M-V)": {"ωB97M-V": 70.9, "PBE0-D3(BJ)": 72.8, "r²SCAN-D4": 48.0, "ωB97M(2)": 51.2}}, "starts_relaxed": {"by the learned potential": 46, "by DFT, until clearly higher": 3}, "in_PBE0-D3(BJ)": {"bonds_to_the_centre": [{"ligand": "Cl", "count": 1, "distances_Å": {"Co–Cl": 2.155}, "bond_order": 0.55, "relaxed_force_constant_N_per_m": 198, "ligand's_intrinsic_charge_e": -0.67}, {"ligand": "Cl", "count": 1, "distances_Å": {"Co–Cl": 2.142}, "bond_order": 0.58, "relaxed_force_constant_N_per_m": 193, "ligand's_intrinsic_charge_e": -0.66}, {"ligand": "NH2Me", "count": 1, "distances_Å": {"Co–N": 2.063}, "bond_order": 0.31, "relaxed_force_constant_N_per_m": 121, "ligand's_intrinsic_charge_e": 0.15}], "angles_degrees": {"Cl–Co–Cl": [152], "Cl–Co–N": [101, 107]}, "centre's_charge_e": {"intrinsic": 1.18, "Bader": 1.17}, "centre's_intrinsic_spin_population": 2.71, "dipole_moment_D": 5.99, "highest_filled_level_eV": -7.56, "orbital_gap_eV": 5.01, "zero_point_energy_kJ_per_mol": 183.6, "entropy_at_298_K_J_per_mol_K": 402, "strongest_harmonic_infrared_bands_[cm⁻¹,km/mol]": [[443, 98], [602, 42], [1021, 98], [1642, 36], [3061, 26]], "atoms_Å": "Co 0.000 0.000 0.000; Cl 1.212 0.790 1.597; Cl -1.840 -0.772 -0.778; C 2.394 -1.147 -1.316; N 1.377 -0.106 -1.533; H 1.902 -2.117 -1.255; H 3.132 -1.174 -2.119; H 2.896 -0.953 -0.370; H 0.879 -0.271 -2.401; H 1.826 0.801 -1.614"}}, {"species": "CoCl2", "name": "cobalt dichloride", "formula": "Cl2Co", "spin": "quartet", "⟨S²⟩_in_ωB97M-V": 3.762, "spins_tried": ["doublet", "quartet"], "starts_relaxed": {"by the learned potential": 14, "by DFT, until clearly higher": 7}, "in_PBE0-D3(BJ)": {"bonds_to_the_centre": [{"ligand": "Cl", "count": 2, "distances_Å": {"Co–Cl": 2.078}, "bond_order": 0.7, "relaxed_force_constant_N_per_m": 259, "ligand's_intrinsic_charge_e": -0.57}], "angles_degrees": {"Cl–Co–Cl": [180]}, "centre's_charge_e": {"intrinsic": 1.14, "Bader": 1.13}, "centre's_intrinsic_spin_population": 2.72, "dipole_moment_D": 0.0, "highest_filled_level_eV": -8.91, "orbital_gap_eV": 5.1, "zero_point_energy_kJ_per_mol": 6.2, "entropy_at_298_K_J_per_mol_K": 286, "strongest_harmonic_infrared_bands_[cm⁻¹,km/mol]": [[517, 136]], "atoms_Å": "Co 0.000 0.000 0.000; Cl 1.914 -0.269 0.765; Cl -1.914 0.269 -0.765"}}, {"species": "MeNH2", "name": "methylamine", "formula": "CH5N", "smiles": "CN", "spin": "singlet"}], "notes_on_the_results": {"doubts": ["The DFT code warned of CoCl2(NH2Me) in CCSD(T) (large singles), so that method's value is less sure."]}, "run_times": ["search over shapes, conformers and spins, with the learned potential OrbMol-v2, 3 runs (3 to 10 atoms): 10 to 63 s each on 4 vCPUs (AMD EPYC, Intel Xeon).", "PBE0-D3(BJ) relaxations and vibrations, in the DFT code, 3 runs (3 to 10 atoms): 18 to 844 s each on 4 vCPUs (AMD EPYC).", "single points in four functionals, with PBE0's charges and bond orders, in the DFT code, 4 runs (3 to 10 atoms): 11 to 338 s each on 4 vCPUs (AMD EPYC).", "CCSD(T) in a triple-zeta basis, and MP2 in a quadruple-zeta one, in the DFT code (10 atoms): 1,621 s on 16 vCPUs (AMD EPYC).", "CCSD(T) in a triple-zeta basis, and MP2 in a quadruple-zeta one, in the DFT code, 2 runs (3 to 7 atoms): 5 to 91 s each on 4 vCPUs (AMD EPYC).", "PBE0-D3(BJ) single points of the two unrelaxed fragments, in the DFT code (3 atoms): 21 s on 4 vCPUs (AMD EPYC)."]}